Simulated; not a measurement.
{"formula": "Hf3Ti3Sn", "space_group": "P6_3/m", "property": "relaxed structure and formation energy", "method": {"name": "r²SCAN", "program": "dft", "known_error": "On alloys and other crystals with few anions or none in our tests, it missed measured formation enthalpies by 0.05 eV per atom and volumes by 1.5% on average. Its competing phases and elements may have used any of our builds. Put on one zero, their energies agreed within 0.13 meV per atom in nine of ten, but about one magnetic run in fifty ended in another state."}, "notes": ["A learned potential took the relaxation's first steps, and DFT finished it. No distortion of lower symmetry was looked for, except any that an order of spins or orbitals brings, so the crystal may be unstable against one.", "The values with spin–orbit coupling rest on a further run, with no atom moved and the spins started along c. All the others leave it out.", "The hull is built from a list of measured and predicted phases of these elements, in the same method. Most of those were relaxed by a learned potential and then loosely by DFT, which in a few left the potential's cell as it was.", "In our tests the cohesive energies of 22 transition metals missed by 0.4 eV per atom on average, and a compound carries its elements' errors in proportion.", "The states at the Fermi level are averaged over about 0.1 eV.", "The formation energy is relative to hcp Hf, ω-Ti (lower in r²SCAN than its usual form) and grey Sn.", "Our list of phases has no other structure of this formula, so none was compared.", "r²SCAN puts grey tin, the reference for Sn, about 0.1 eV per atom too far below white tin, the metal (against the real difference in Mehl et al., arXiv:2010.07168). So a metal's formation energy can be about 0.1 eV too high for each Sn atom, as our fit to measured intermetallics also finds, with a wide scatter. That changes its energy above the hull only where elemental Sn is a competing phase."], "caution": "Some of these results are doubtful; see the notes after them.", "structure": {"cell": {"a": 8.237, "c": 4.755}, "sites": [["Hf", "6h", 0.0873, 0.2586, 0.25], ["Ti", "6h", 0.5074, 0.4127, 0.25], ["Sn", "2c", "1/3", "2/3", 0.25]], "relaxed_in": "r²SCAN", "before_relaxation": {"source": "a calculated one from the Alexandria database", "space_group": "P6_3/m", "cell": {"a": 8.238, "c": 4.768}, "sites": [["Hf", "6h", 0.0844, 0.2582, 0.25], ["Ti", "6h", 0.5064, 0.4101, 0.25], ["Sn", "2c", "1/3", "2/3", 0.25]]}}, "values": {"formation_energy_eV_per_atom": -0.121, "energy_above_hull_meV_per_atom": 75, "cohesive_energy_eV_per_atom": 5.32, "band_gap_eV": 0.0, "states_at_fermi_level_per_eV_per_atom": 0.79, "unenhanced_sommerfeld_coefficient_mJ_per_K2_per_mol_of_atoms": 1.87, "density_g_per_cm3": 9.48, "volume_Å3_per_atom": 19.96, "magnetic_order": "ferrimagnetic", "kind_of_order_is_decided_in_this_method": false, "net_moment_μB_per_formula_unit": 0.22, "formation_energy_with_spin_orbit_eV_per_atom": -0.123, "band_gap_with_spin_orbit_eV": 0.0, "states_at_fermi_level_with_spin_orbit_per_eV_per_atom": 0.78, "dimensions_of_bonding": 3, "is_polar": false, "nearest_neighbours_Å": {"Ti–Ti": 2.81, "Hf–Sn": 2.93}, "neighbours": {"Hf": "1 Sn at 2.93 Å, 5 Ti (4 at 2.98 to 3.12 and 1 at 3.64 Å) and 6 Hf (4 at 3.03 and 2 at 3.25 Å)", "Ti": "4 Ti (2 at 2.81 and 2 at 3.00 Å), 3 Sn (2 at 2.94 and 1 at 3.07 Å) and 5 Hf (4 at 2.98 to 3.12 and 1 at 3.64 Å)", "Sn": "3 Hf at 2.93 Å and 9 Ti (6 at 2.94 and 3 at 3.07 Å) [anticuboctahedron]"}, "lowest_mixture_of_other_formulas": [{"formula": "Ti3Sn", "space_group": "Pm-3n", "share_of_atoms": 0.571, "formation_energy_eV_per_atom": -0.344, "structure_is_by_analogy": true}, {"formula": "Hf", "share_of_atoms": 0.429}], "energy_above_that_mixture_meV_per_atom": 75}, "notes_on_the_results": {"notes": ["The magnetic order is undecided, since the lowest states are too close to rank with confidence. Only some starts reach its moments, and DFT often gives such a metal moments that the real one lacks, so this one's may not be real."]}, "run_times": {"relaxation_and_ground_state": ["The learned potential PET-MAD, first guess at the structure, which DFT may not use (14 atoms): 10 s on 4 vCPUs (AMD EPYC).", "r²SCAN single point, 3 runs (14 atoms): from 25 s (200 k-points, light settings) to 49 s (45 k-points, spin-polarised) on 4 vCPUs (Intel Xeon), summing to 1.8 min.", "r²SCAN single point, 15 runs: from 11 s (14 atoms, 396 k-points) to 7.0 min (14 atoms, 396 k-points, spin-polarised) on 16 vCPUs (Intel Xeon), summing to 24 min.", "r²SCAN relaxation, 3 runs (14 atoms, 200 k-points): from 27 s (8 steps) to 2.3 min (spin-polarised, 6 steps) on 16 vCPUs (Intel Xeon), summing to 4.3 min.", "r²SCAN single point, 2 runs (14 atoms, spin-polarised): 3.8 min (45 k-points) and 4.5 min (200 k-points, light settings) on 16 vCPUs (Intel Xeon).", "r²SCAN single point with band energies (14 atoms, 324 k-points, bands at 222 k-points, spin-polarised): 2.5 min on 16 vCPUs (Intel Xeon).", "r²SCAN single point with density of states (14 atoms, 64 k-points, 512-point k-mesh for the density of states, spin-polarised): 35 s on 16 vCPUs (Intel Xeon).", "r²SCAN+SOC single point with density of states (14 atoms, 64 k-points, 512-point k-mesh for the density of states): 4.1 min on 16 vCPUs (Intel Xeon).", "Together these used 12 vCPU-hours."]}}